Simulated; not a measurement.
{"formula": "Rb2VI5", "space_group": "Cm", "property": "effective masses", "method": {"name": "r²SCAN+U+rVV10 without spin–orbit coupling or phonons, as the bare bands' conductivity masses, averaged over each edge's carriers at 300 K", "program": "The DFT code and BoltzTraP2 26.3.1"}, "notes": ["A carrier's mass is the harmonic mean over directions.", "The distance to the next band is the least at one k-point, among the states within 0.1 eV of the edge.", "Spin–orbit coupling on its heavy atoms can change the masses markedly.", "The moments are held in their order, which a real crystal may have lost at 300 K. Another order, even of nearly the same energy, can halve or double a heavy mass.", "Values are capped at 50 mₑ. A heavier mass is only rough, and the interpolation's noise can make it far too light.", "These masses can depend strongly on the U, and with the same U two codes differed by a quarter in one of our tests. Real carriers in such a crystal may hop as small polarons, which are left out.", "The remaining notes are on the crystal's structure and ground state.", "In our tests on five chlorides and bromides, the gap in r²SCAN with a U was up to 1.5 eV too narrow.", "r²SCAN+U+rVV10 can choose the wrong magnetic order, or give one to a crystal that really has none."], "caution": "Some of these results are doubtful; see the notes after them.", "structure": {"cell": {"a": 10.12, "b": 12.089, "c": 7.614, "beta": 129.84}, "sites": [["Rb", "4b", 0, 0.2381, 0], ["V", "2a", 0.4541, 0, 0.4878], ["I", "2a", 0.1847, 0, 0.4543], ["I", "2a", 0.3333, 0, 0.0544], ["I", "2a", 0.7222, 0, 0.9376], ["I", "4b", 0.4809, 0.2313, 0.4927]], "relaxed_in": "r²SCAN+U+rVV10 (U = 1 eV on V)", "starting_structure": "a calculated one from the Alexandria database"}, "values": {"electron_mass_mₑ": 41, "electron_masses_by_direction_mₑ": {"normal to the ab plane": 20, "along a": "over 50", "along b": "over 50"}, "electron_density_of_states_mass_mₑ": 14, "effective_density_of_conduction_states_at_300_K_per_cm3": 1.3e+21, "distance_to_the_next_conduction_band_of_its_spin_eV": 0.25, "hole_mass_mₑ": 1.2, "hole_masses_by_direction_mₑ": {"along b": 0.54, "along a": 1.6, "normal to the ab plane": "over 50"}, "hole_density_of_states_mass_mₑ": 2.0, "effective_density_of_valence_states_at_300_K_per_cm3": 7.1e+19, "distance_to_the_next_valence_band_of_its_spin_eV": 0.16}, "ground_state": {"method": "r²SCAN+U+rVV10", "program": "dft", "energy_above_hull_meV_per_atom": 65, "magnetic_order": "antiferromagnetic"}, "notes_on_the_results": {"notes": ["Electrons: 19.5 mₑ normal to the ab plane, 53 along a and 390 along b, with a harmonic mean of 41.4. Their density-of-states mass, with all bands and valleys, is 14.1 mₑ. At the edge's own wavevector, the next band of its spin lies 0.37 eV higher. Among the states within 0.1 eV of the edge, that vertical distance falls to about 0.25 eV.", "Holes: 0.54 mₑ along b, 1.60 along a and 220 normal to the ab plane, with a harmonic mean of 1.21. Their density-of-states mass, with all bands and valleys, is 2.00 mₑ. At the edge's own wavevector, the next band of its spin lies 0.17 eV lower. Among the states within 0.1 eV of the edge, that vertical distance falls to about 0.16 eV.", "The gap of these bands, 1.05 eV, is well under HSE06's, 1.90, but HSE06 can overstate the gaps of such compounds, so either may be the nearer.", "The magnetic cell is twice as large as the crystal's primitive cell. That folds the bands, so the next band can be the same one, brought from another wavevector.", "The remaining notes are on the crystal's structure and ground state.", "The crystal's relaxation moved far from the starting structure."], "on_the_method": {"known_error": "We have no test on magnets or on bands as narrow as its electrons', whose masses depend strongly on the functional and the U, and whose real carriers often hop as small polarons."}}, "run_times": {"this_property": ["r²SCAN+U+rVV10 single point with band energies, 6 runs (16 atoms, 64 k-points, spin-polarised): from 32 s (bands at 1 k-point) to 6.8 min (bands at 320 k-points) on 16 vCPUs (Intel Xeon), summing to 20 min.", "BoltzTraP2, band interpolation and Boltzmann transport (16 atoms, 10 bands, 330 irreducible k-points): 3 s on 4 vCPUs (AMD EPYC).", "Together these used 5.4 vCPU-hours."]}}